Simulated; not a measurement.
{"formula": "CuPtTaO6", "space_group": "P4_2nm", "property": "Bader charges", "method": {"name": "r²SCAN+U (U = 3 eV on Cu), with Bader's analysis of the density", "program": "our DFT code", "known_error": "In our tests on over 100 crystals, our DFT code's and VASP's mean charges of an element differed by 0.01 e in the median, and by about 0.3 e at most, in perchlorates, where our DFT code's match a calculation with all the electrons."}, "notes": ["A Bader charge is not an oxidation state: in a salt it's usually smaller, and in an alloy it also counts how the atoms share the space.", "Our own script averages the atoms' charges, and gives any maximum of the density on a bond between two like atoms of a non-metal or metalloid to those atoms.", "Electrons between the atoms, as in an electride, count as an atom's unless the density has a maximum there.", "The values leave out spin–orbit coupling.", "The remaining notes are on the crystal's structure and ground state.", "r²SCAN+U can choose the wrong magnetic order, or give one to a crystal that really has none."], "caution": "The crystal's structure or ground state is in some doubt; see the notes after the results.", "structure": {"cell": {"a": 4.609, "c": 9.248}, "sites": [["Cu", "2a", 0, 0, 0], ["Pt", "2a", 0, 0, 0.3352], ["Ta", "2a", 0, 0, 0.6684], ["O", "4c", 0.1966, 0.1966, 0.5039], ["O", "4c", 0.1955, 0.1955, 0.172], ["O", "4c", 0.2009, 0.2009, 0.8273]], "relaxed_in": "r²SCAN+U (U = 3 eV on Cu)", "starting_structure": "a calculated one from the Alexandria database"}, "values": {"mean_charges_e": {"Cu": 1.41, "Pt": 1.83, "Ta": 3.04, "O": -1.05}, "mean_basin_volumes_Å3": {"Cu": 8.3, "Pt": 11.9, "Ta": 9.0, "O": 11.5}}, "ground_state": {"method": "r²SCAN+U", "program": "our DFT code", "energy_above_hull_meV_per_atom": 81, "magnetic_order": "ferromagnetic", "kind_of_order_is_decided_in_this_method": false}, "notes_on_the_results": {"notes": ["The remaining notes are on the crystal's structure and ground state.", "The magnetic order is undecided, since the lowest states are too close to rank with confidence.", "The crystal comes out as a metal with its U, which suits insulators: a U favours moments, and an order of charges or orbitals that would open a gap can be missed.", "Spin–orbit coupling takes the ground state's density of states at the Fermi level from 0.27 to 0.33 per eV per atom."]}, "run_times": {"this_property": ["Our DFT code, r²SCAN+U single point with Bader charges (18 atoms, 486 k-points, spin-polarised): 46 s on 16 vCPUs (AMD EPYC)."]}}